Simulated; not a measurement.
{"formula": "RbPaAs2", "space_group": "R-3m", "property": "refractive index and optical absorption", "method": {"name": "r²SCAN+rVV10 by independent particles, moved to HSE06's gap, without excitons, local fields, phonons or spin–orbit coupling", "program": "dft", "known_error": "In our tests on 54 crystals with direct gaps over 1.2 eV, it missed the refractive index measured below the gap by 3% on average, while Abbe numbers were about a quarter too high, and absorption near the edge was often only half the measured."}, "notes": ["If p, d or f levels of Pa form a band edge, spin–orbit coupling mixes them, which can brighten a weak or forbidden transition, though not one that parity forbids. r²SCAN+rVV10 misplaces the f levels of Pa, so the transitions from or to them are unreliable.", "The onsets share the error of HSE06's gap. In our three tests on gaps that end in an empty f level, HSE06 without spin–orbit coupling lay 0 to 1.1 eV above the measured optical gap.", "Coordinates of k are in the reciprocal axes of the conventional cell.", "The remaining notes are on the crystal's structure and ground state.", "Few compounds of Pa have been made, so a missing competing phase is likelier than usual.", "The gap in r²SCAN+rVV10 is typically 20 to 30% too narrow, by our tests."], "values": {"refractive_index_at_long_wavelengths": 3.02, "electronic_permittivity": 9.13, "refractive_index_at_589_nm": 4.72, "refractive_index_at_589_nm_by_polarisation": {"across c": 5.34, "along c": 3.14}, "birefringence_at_long_wavelengths": 0.684, "birefringence_at_589_nm": 2.205, "abbe_number": null, "onset_of_direct_absorption_at_1_per_μm_eV": 2.0, "onset_above_band_gap_eV": 0.08, "onset_of_direct_absorption_at_10_per_μm_eV": 2.14, "direct_absorption_at_589_nm_per_μm": 3.3, "efficiency_of_an_ideal_solar_cell_0.5_μm_thick_by_direct_absorption_percent": 21.3}, "structure": {"cell": {"a": 4.267, "c": 23.606}, "sites": [["Rb", "3a", 0, 0, 0], ["Pa", "3b", 0, 0, 0.5], ["As", "6c", 0, 0, 0.2272]], "relaxed_in": "r²SCAN+rVV10", "starting_structure": "a calculated one from the Alexandria database"}, "ground_state": {"method": "r²SCAN+rVV10", "program": "dft", "energy_above_hull_meV_per_atom": 0, "magnetic_order": "none"}, "notes_on_the_results": {"notes": ["Every transition is moved up by 0.61 eV, which makes the least direct gap 1.99 eV, as in HSE06. The band gap in HSE06 is 1.92 eV, and without phonons nothing is absorbed between the two.", "The transition across r²SCAN+rVV10's least direct gap, at a point near k = (0.18, 0.16, 1.38), is weak: its Kane energy 2|p|²/m is 0.02 eV, as a mean over polarisations (0.03 across c and 0.00 along c). No transition at that point up to 3.0 eV higher has a mean Kane energy of 1 eV.", "The polarisations' onsets lie close together: their spread, from where one reaches 1 per μm to where all do, is 0.07 eV.", "Up to 9 eV, the mean ε₂, smoothed by 0.1 eV, has 6 peaks, of which the lowest in energy and the most prominent are 16 at 2.3 eV, 13 at 3.0 eV, 6.8 at 4.9 eV and 7.6 at 6.2 eV.", "Light of 589 nm lies above the direct gap, so the index there is the real part of a complex one, which we haven't tested and which can change fast with the wavelength. The mean index doesn't rise from 656 nm to 486, where it is 3.83 and 2.77, so it has no Abbe number.", "Sunlight (AM1.5G) offers 16.4 mA/cm² above the band gap of 1.92 eV, of which a film 500 nm thick on a mirror, with no reflection at its front, absorbs 14.3 by direct transitions. With only the radiative loss of a perfect absorber with that gap, a film's efficiency would be 21.3%.", "Spin–orbit coupling, which is left out, narrows the band gap by 0.06 eV, but hardly changes the least direct one."]}, "run_times": {"this_property": ["HSE06 single point with band energies (4 atoms, 196 k-points, bands at 8 k-points): 74 s on 16 vCPUs (AMD EPYC).", "r²SCAN+rVV10 single point with independent-particle optics (4 atoms, 196 k-points, 61 bands, k·p interpolation between the k-points): 30 s on 4 vCPUs (Intel Xeon).", "r²SCAN+rVV10 single point with independent-particle optics (4 atoms, 196 k-points, 1 k-point for the optics, 20 empty bands): 17 s on 4 vCPUs (Intel Xeon).", "Together these used 23 vCPU-minutes."]}}